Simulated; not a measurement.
{"formula": "MoSeS", "space_group": "R3m", "property": "point defect", "of": {"defect": "Se vacancy"}, "method": {"name": "r²SCAN+rVV10 supercell at one k-point, searched from several starting structures in PBEsol, corrected for its size, and set against HSE06's band edges", "program": "VASP 6.6.1, with our DFT code for the band edges and the permittivity, and pydefect 0.10.1 for the correction", "known_error": "Seven anion vacancies' levels were 0.6 eV from measured ones on average; formation energies were 0.5 eV off for Schottky and Frenkel pairs, nearly all in halides, and a like calculation of neutral oxygen vacancies was 0.8 eV off."}, "notes": ["Charges from +2 to −4 were calculated, in a supercell of 48 atoms whose images lie 9.8 Å apart. There, at one mean-value k-point, away from Γ, VASP relaxed 14 defect structures with PBEsol, and then, with r²SCAN+rVV10, the best at each charge that the defect held. A relaxation stops, often at its first step in the second functional, once it is predicted to gain under 4 meV more in the first or 8 meV in the second, and that gain is counted. One that runs out of steps may have up to 50 meV left. The size correction (after Kumagai and Oba) uses a static permittivity of 6.6 to 16.0 by axis."], "caution": "Some of these results are doubtful; see the notes after them.", "values": {"host_band_gap_eV": 1.38, "stable_charges": [0, -1, -2], "transition_levels": [{"charges": "0/-1", "above_valence_band_eV": 0.76, "below_conduction_band_eV": 0.61}, {"charges": "-1/-2", "above_valence_band_eV": 1.23, "below_conduction_band_eV": 0.15}], "formation_energy_with_fermi_level_at_valence_band_top_eV": {"0": 1.53, "-1": 2.29, "-2": 3.52, "-3": 5.41}, "formation_energy_with_fermi_level_in_mid_gap_eV": 1.53, "growth_for_these_energies": {"favours_the_defect": "most", "chemical_potentials_from_elements_at_0_K_eV": {"Se": -1.13}, "in_equilibrium_with": ["the phases into which the crystal would decompose, in its place", "elemental Mo", "solid MoS₂ from the Materials Project"]}, "opposite_growth": {"chemical_potentials_from_elements_at_0_K_eV": {"Se": 0.0}, "in_equilibrium_with": ["the phases into which the crystal would decompose, in its place", "elemental Se"], "adds_to_formation_energy_eV": 1.13}, "unpaired_electrons": {"0": 0, "-1": 1, "-2": 2}, "capture_of_a_carrier": {"charge_before": -1, "captures": "hole", "zero_phonon_line_eV": 0.76, "relaxation_energy_eV": 0.09, "mean_phonon_energy_meV": 24, "huang_rhys_factor": 3.7, "classical_barrier_to_nonradiative_capture_eV": 1.25, "emission_peak_if_radiative_eV": 0.67, "emission_width_at_300_K_eV": 0.17}}, "structure": {"cell": {"a": 3.241, "c": 19.07}, "sites": [["Mo", "3a", 0, 0, 0], ["Se", "3a", 0, 0, 0.2447], ["S", "3a", 0, 0, 0.4131]], "relaxed_in": "r²SCAN+rVV10", "starting_structure": "a calculated one from the Open Quantum Materials Database"}, "ground_state": {"method": "r²SCAN+rVV10", "program": "our DFT code", "energy_above_hull_meV_per_atom": 7, "magnetic_order": "none"}, "notes_on_the_results": {"notes": ["Aligned by the mean electrostatic potential, HSE06's valence-band top lies 0.24 eV below r²SCAN+rVV10's, and its conduction-band bottom 0.19 eV above r²SCAN+rVV10's, whose gap is 0.94 eV with the supercell's settings. Unless it is said below, a deep level stays put while those edges move, so its depth changes by that edge's shift.", "At a charge of 0, its 3 nearest Mo (at first 2.52 Å away) move by under 0.05 Å on average. At a charge of −1, with one unpaired electron and 75% of the atoms' spin on two Mo, its 3 nearest Mo (at first 2.52 Å away) move by under 0.05 Å on average. At a charge of −2, with two unpaired electrons and 82% of the atoms' spin on three Mo, its 3 nearest Mo (at first 2.52 Å away) move about 0.05 Å outwards.", "These energies put the crystal 7 meV per atom above its competing phases of other formulas, which is within the functional's error, so it is taken as level with them, which narrows the chemical potentials' range or fixes them.", "At a charge of −1 the defect can capture a hole from the valence-band top, which frees 0.76 eV. The atoms then move, by 1.4 amu^½ Å in mass-weighted distance, and give 0.09 eV to phonons, so the emission peaks at 0.67 eV. By the forces that set off that motion, the phonons' mean energy is 24 meV, and so the Huang–Rhys factor is 3.7. That makes the band 0.11 eV wide at half its height in the cold, and 0.17 eV at 300 K. The two states' parabolas cross 1.3 eV up, which is the classical barrier to capture without light. Any error in HSE06's gap passes into these energies. Stiff modes rule the phonons' mean energy, so the Huang–Rhys factor is a lower bound. In our tests in GaN, this method's emission peaks were 0.15 to 0.9 eV too low.", "That near the conduction-band bottom, and at so high a charge, (−1/−2) may not lie in the gap at all, given the error of the correction for the cell's size.", "These numbers aren't settled, and are only for information. With the Fermi level at the valence-band top, the formation energy came out at 7.62 eV at a charge of −4.", "At a charge of −3, where it isn't stable, the last carriers may be the band's own, which only so small a cell holds near the defect. The size correction reaches 1.8 eV, so the energy at a charge of −3 is less sure. The level (−1/−2) lies inside r²SCAN's own conduction band, and would leave the gap if it moved with that edge to HSE06's. Each charge's spin was chosen in PBEsol, at a k-point that splits degenerate levels, so a higher one may be the true one.", "The remaining notes are on the crystal's structure and ground state.", "At its size, the gap in r²SCAN+rVV10 is typically 20 to 40% too narrow, by our tests, and can be under half the real one."]}, "run_times": {"this_property": ["Our DFT code, r²SCAN single point, 2 runs (3 atoms): 3 s (196 k-points) and 4 s (722 k-points) on 4 vCPUs (AMD EPYC).", "Our DFT code, r²SCAN single point with band energies, 3 runs (3 atoms): from 4 s (196 k-points, bands at 37 k-points) to 6 s (432 k-points, bands at 4 k-points) on 4 vCPUs (AMD EPYC), summing to 16 s.", "Our DFT code, HSE06 single point with band energies (3 atoms, 432 k-points, bands at 3 k-points): 39 s on 16 vCPUs (AMD EPYC).", "Our DFT code, r²SCAN DFPT Γ-point phonons, permittivity and Born charges with their ground state (3 atoms, 338 k-points, further k-points of its own for the field's response): 28 s on 4 vCPUs (AMD EPYC).", "pydefect, finite-size charge corrections, 17 runs: 2 to 4 s each on 4 vCPUs (AMD EPYC), summing to 41 s.", "Its runs, timed or not, include those on the perfect crystal, and any on an element, but not those behind its hull of competing phases."]}}